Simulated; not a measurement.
{"property": "XPS core-level shifts at a defect", "host": "Hf₀.₅Zr₀.₅O₂ in hafnia's polar orthorhombic form, with Hf and Zr in alternate (001) planes", "formula": "HfZrO4", "space_group": "Pc", "defect": "Ta on a site of Hf next to a vacancy of O", "symbol": "Ta_Hf–v_O(-1)", "charge": -1, "series": ["Core-level shifts of Ta in Hf₀.₅Zr₀.₅O₂ in hafnia's polar orthorhombic form, with Hf and Zr in alternate (001) planes", "Core-level shifts of the host's atoms around a guest on a site of Hf next to a vacancy of O in Hf₀.₅Zr₀.₅O₂ in hafnia's polar orthorhombic form, with Hf and Zr in alternate (001) planes"], "method": "Every value is calculated by DFT, and not measured, in the plane-wave PAW program VASP 6.6.1. The cell has 144 sites, on a lattice from r²SCAN in our DFT code, with one mean-value k-point, a cutoff of 410 eV and the PAW files Hf_sv_GW, O, Ta_pv and Zr_sv. The start is the lowest state of this charge in an earlier search of many sites, shapes and spins, in r²SCAN and HSE06. Its relaxation is in the meta-GGA r²SCAN, as a closed shell. That state's bonds, charges and core levels are used to choose at most three atoms, within 5.5 Å of the defect. On that structure, r²SCAN, the screened hybrid HSE06 and the GGA PBEsol give each one's binding energy as the difference of two total energies (ΔSCF), without and with a whole core hole. Its electron leaves the cell, the valence electrons relax, and the atoms and the other core electrons are held. The hole has no spin, and there is no spin–orbit coupling. Such an energy holds a constant of the PAW file, so only its shift is given, from a reference in the same supercell. Our own code aligns each cell with the perfect one by its far atoms' core levels, and takes out the potential of a charged defect's images, as Kumagai and Oba's point charges (Phys. Rev. B 89, 195205) in the crystal's calculated static permittivity. Bader charges are from critic2, with the smooth valence density summed in the whole density's basins, so they can differ from all-electron ones. The warm-ups start from neutral atoms' density, which in a charged cell draws a harmless warning from VASP's mixer (BRMIX).", "definitions": "A positive shift is to a higher binding energy. It's that between two peaks of one sample, with one Fermi level, in the limit of few defects. A defect that moves the Fermi level also moves all the peaks together, which isn't counted. A charged defect's own potential is counted, with no screening by free carriers or by a nearby defect of the other sign. The initial-state part is from the Kohn–Sham core level in the ground state, and the screening part is the rest, which is negative where the electrons screen the hole better than at the reference. The final state is the one that an SCF with a closed shell reached, and there are no satellites, widths or intensities. Few atoms lie beside a dilute defect, so a shift doesn't show that its peak could be seen. A small v is a vacancy.", "lab_check": "This method missed its lab check, whose mark was a mean miss of 25%. On 36 shifts of a host's atom with one or two known bonds changed, r²SCAN's mean miss was 0.63 eV, or 56% of the measured shifts' mean size (59% in HSE06 and 52% in PBEsol). Of the 34 that were measured at 0.3 eV or more, it gave 33 the right sign and 1 almost no shift, but it gave the smaller shift of Si–H in silicon the wrong sign. All are lines of O, C, Si, Ge or As, so no metal's line was checked, and none was measured at a lone defect in a bulk crystal. They are of the same bond at a surface, at an interface or in a film, where its strain, screening and charge differ. Our shift was too large in 13 of the 14 where our defect was charged (mostly O–H), and too small in 15 of the 22 where it was neutral. On 6 shifts between two forms of a guest, mostly in heavily doped or implanted samples, r²SCAN's mean miss was 2.55 eV (89%), with every sign right. Most of that miss is from two shifts in SiO₂ between forms of opposite charge, which it made about 2.5 times too large.", "known_error": "In our tests in r²SCAN, a cell about twice as large moved 35 shifts at 16 charged defects by a mean 0.02 eV (1.5% of their mean size) and at most 0.08, and 12 shifts at 6 neutral ones by a mean 0.04 eV (6%) and at most 0.15, at a deep defect in silicon. A cutoff of 600 eV with harder PAW files for the light elements moved 20 shifts by a mean 0.01 eV (0.7%). Like atoms' core levels in the perfect cells differ by up to 0.04 eV, and mostly by under 0.01, so a shift of under 0.1 eV means little. Searching 61 defects again, with three times the random moves, found a lower state at 7 of their 183 stable charges (4%).", "notes": ["Any electrons in the empty site are counted in its neighbours' Bader charges, and can be shared out unevenly among like atoms, so only their sum is reliable.", "In our test on one pair of gas molecules, the frozen core of this PAW file for Ta made the Ta 4f shift 16% larger than all-electron ΔSCF's in PySCF."], "lines": [{"line": "Ta 4f", "atom": "Ta1", "which": "the defect's own Ta", "neighbours_in_r²SCAN": "6 O at 1.96 to 2.63 Å", "Bader_charge_in_r²SCAN_e": 1.73, "against": "the line of Ta_Hf(+1) in the same crystal", "shift_eV": {"r²SCAN": -2.98, "HSE06": -3.36, "PBEsol": -2.57}, "agreement_between_methods": "The three methods agree on the sign. They span 0.79 eV, or 27% of their mean size.", "parts_in_r²SCAN_eV": {"initial_state": -2.29, "screening": -0.69}, "alignment_and_images_included_in_r²SCAN_eV": -0.32, "reference_sites_in_r²SCAN": [{"neighbours": "7 O at 1.93 to 2.21 Å", "Bader_charge_e": 2.94}]}, {"line": "O 1s", "atom": "O2", "which": "the O whose bonds the defect changes most, or one of several such, which is on or near a site of its own, 2.0 Å from the nearest part of the defect", "neighbours_in_r²SCAN": "1 Ta at 1.96 Å and 2 Zr at 2.08 to 2.14 Å", "Bader_charge_in_r²SCAN_e": -1.3, "against": "the line of O on the same kind of site in the perfect crystal", "shift_eV": {"r²SCAN": 0.35, "HSE06": 0.32, "PBEsol": 0.38}, "shift_from_the_mean_line_of_all_its_sites_eV": {"r²SCAN": 0.13, "HSE06": 0.08, "PBEsol": 0.16}, "agreement_between_methods": "The three methods agree on the sign. They span 0.06 eV, or 17% of their mean size.", "parts_in_r²SCAN_eV": {"initial_state": 0.48, "screening": -0.13}, "alignment_and_images_included_in_r²SCAN_eV": -0.23, "reference_sites_in_r²SCAN": [{"share": 0.25, "neighbours": "2 Hf at 2.12 to 2.24 Å and 2 Zr at 2.15 to 2.26 Å", "Bader_charge_e": -1.34, "shift_from_the_mean_eV": 0.21}, {"share": 0.25, "neighbours": "2 Hf at 2.13 to 2.25 Å and 2 Zr at 2.13 to 2.26 Å", "Bader_charge_e": -1.34, "shift_from_the_mean_eV": 0.23}, {"share": 0.25, "neighbours": "2 Hf at 2.04 to 2.13 Å and 1 Zr at 2.17 Å", "Bader_charge_e": -1.32, "shift_from_the_mean_eV": -0.22}, {"is_this_atom's": true, "share": 0.25, "neighbours": "2 Zr at 2.04 to 2.16 Å and 1 Hf at 2.13 Å", "Bader_charge_e": -1.32, "shift_from_the_mean_eV": -0.22}]}, {"line": "Zr 3d", "atom": "Zr5", "which": "the Zr whose bonds the defect changes most, or one of several such, which is on or near a site of its own, 2.1 Å from the nearest part of the defect", "neighbours_in_r²SCAN": "6 O at 2.06 to 2.27 Å", "Bader_charge_in_r²SCAN_e": 2.27, "against": "the line of Zr in the perfect crystal", "shift_eV": {"r²SCAN": -1.84, "HSE06": -1.94, "PBEsol": -1.7}, "agreement_between_methods": "The three methods agree on the sign. They span 0.24 eV, or 13% of their mean size.", "parts_in_r²SCAN_eV": {"initial_state": -0.97, "screening": -0.87}, "alignment_and_images_included_in_r²SCAN_eV": -0.23, "reference_sites_in_r²SCAN": [{"neighbours": "7 O at 2.04 to 2.26 Å", "Bader_charge_e": 2.67}]}], "structure_in_r²SCAN": {"shape": "One Ta lies 0.33 Å from a 7-fold site of Hf, with 6 O at 1.96 to 2.63 Å. A 4-fold site of O is empty, 1.93 Å from the Ta. The empty site of O is of kind 1 of 4, which has 2 Hf at 2.12 to 2.24 Å and 2 Zr at 2.15 to 2.26 Å in the perfect crystal.", "largest_force_eV_per_Å": 0.03, "triplet_above_the_closed_shell_at_this_structure_and_k_point_eV": 0.53, "nearest_and_most_shifted_atoms": {"columns": "atom, x, y and z (Å from the defect's middle), Bader charge (e), and initial-state shift (eV; Hf 4f, O 1s, Ta 4f and Zr 3d) from its own site in the perfect crystal, or for one of the defect's own atoms from its reference", "rows": ["Ta1 -0.500 0.638 -0.529 +1.73 -2.29", "O2 -0.231 1.680 1.112 -1.30 +0.48", "O3 0.288 -0.637 -1.887 -1.35 +0.32", "Hf4 1.855 -1.546 -0.690 +2.41 -0.34", "Zr5 1.570 0.690 1.722 +2.27 -0.97", "O6 -2.141 -0.206 0.475 -1.34 +0.03", "O7 0.936 1.867 -1.593 -1.32 -0.06", "O8 -1.611 2.356 -1.370 -1.31 -0.24", "Zr9 -1.120 -1.592 1.740 +2.36 -0.73", "O10 0.334 -0.647 3.003 -1.37 -0.13", "O11 -2.395 -0.354 -2.059 -1.31 -0.37", "O12 3.172 -0.291 0.540 -1.34 -0.04", "O13 2.343 -2.552 1.122 -1.33 -0.07", "O14 -0.236 -3.321 1.069 -1.33 -0.13", "O15 0.980 -3.280 -1.457 -1.33 -0.21", "O16 -2.874 2.460 1.128 -1.32 -0.10", "O17 2.970 -0.274 3.096 -1.34 -0.24", "O18 0.957 1.763 3.628 -1.32 -0.26"]}, "references": {"Ta_Hf(+1)": "One Ta lies on a 7-fold site of Hf, with 7 O at 1.93 to 2.21 Å."}, "primitive_cell_Å": ["0.0000 5.0511 0.0000", "-0.0077 0.0000 5.0781", "5.2654 0.0000 -0.0080"], "supercell_matrix": [[-2, 1, -1], [1, -2, -1], [-1, -2, 1]], "nearest_image_Å": 12.5}, "run_times": ["r²SCAN relaxation in VASP, with core levels and a triplet's single point, 2 runs (143 to 144 atoms): 1,036 to 1,055 s each on 16 vCPUs (Intel Xeon).", "r²SCAN relaxation of the perfect cell in VASP, with core levels (144 atoms): 748 s on 16 vCPUs (AMD EPYC).", "r²SCAN single point in VASP, and its Bader charges in critic2, 3 runs (143 to 144 atoms): 243 to 372 s each on 16 vCPUs (AMD EPYC, Intel Xeon).", "r²SCAN single points without a core hole and with each, in VASP, from a semilocal warm-up, 4 runs (143 to 144 atoms): 470 to 1,071 s each on 16 vCPUs (AMD EPYC, Intel Xeon).", "HSE06 single point without a core hole, in VASP, from a semilocal warm-up, 3 runs (143 to 144 atoms): 1,276 to 1,601 s each on 16 vCPUs (AMD EPYC, Intel Xeon).", "HSE06 single point with a core hole, in VASP, from a semilocal warm-up, 9 runs (143 to 144 atoms): 953 to 1,990 s each on 16 vCPUs (AMD EPYC, Intel Xeon).", "PBEsol single points without a core hole and with each, in VASP, from a semilocal warm-up, 4 runs (143 to 144 atoms): 362 to 791 s each on 16 vCPUs (AMD EPYC, Intel Xeon).", "PBEsol single point without a core hole, in VASP, from a semilocal warm-up (144 atoms): 122 s on 16 vCPUs (AMD EPYC)."]}